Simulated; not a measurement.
{"formula": "Eu2Ni12P7", "space_group": "P-6", "property": "electric field gradients and quadrupole couplings", "method": {"name": "r²SCAN", "program": "our DFT code", "known_error": "In our tests on 74 crystals, none a known magnet or with a U, 83 quadrupole couplings lay typically 10% from the measured ones, but small ones can be far off, and in four salts with nearly degenerate d orbitals Fe's Mössbauer splittings were mostly 1.6 to 3 times too large."}, "notes": ["The gradients are for atoms at rest. Vzz is the tensor's principal value of largest size. A coupling is the size of eQVzz/h, for the isotope's tabulated quadrupole moment Q (Stone, IAEA, INDC(NDS)-0833, 2021). A site's number counts its element's sites in the structure's order.", "Spin–orbit coupling is left out, which can move the gradients at and beside Eu. In our tests it moved some heavy elements' by next to nothing, and Bi's in Bi₂Se₃ by over half.", "The gradient at Ni1, Ni2, Ni3 and Ni4 is less sure than the known error says. In our repeats of gradients over 0.3 × 10²¹ V/m² that passed our other checks, our DFT code's and VASP's sizes differed by over a quarter at 17 of 48 sites of Ni and 12 of 44 of Ir, against 4% of all others.", "We haven't compared a gradient at Eu with measurement, so the known error doesn't cover it.", "The gradients are those of the magnetic state, whose order, uneven filling of the orbitals or slight distortion can give a site a gradient or an asymmetry that the structure's symmetry forbids. Where it makes a site's atoms differ, the largest is given. An NQR line leaves out the hyperfine field of that order, which would split it.", "The remaining notes are on the crystal's structure and ground state.", "r²SCAN puts Eu's filled 4f levels too high, which narrows the gap of a compound of divalent Eu or closes it, and its volume can be 5% too small. It also binds trivalent Eu too weakly, by about 0.6 eV for each Eu atom beyond its usual error, in our test against measurement.", "r²SCAN can choose the wrong magnetic order in a metal."], "values": {"sites": {"Eu1": {"Vzz_1e21_V_per_m2": -0.47, "asymmetry": 0.0, "Vzz_axis": "along c", "isotope": "151Eu", "quadrupole_coupling_size_MHz": 10.2, "highest_NQR_line_MHz": 3.05}, "Eu2": {"Vzz_1e21_V_per_m2": -2.49, "asymmetry": 0.0, "Vzz_axis": "along c", "isotope": "151Eu", "quadrupole_coupling_size_MHz": 54.3, "highest_NQR_line_MHz": 16.3}, "Ni1": {"Vzz_1e21_V_per_m2": 2.48, "asymmetry": 0.41, "isotope": "61Ni", "quadrupole_coupling_size_MHz": 9.7, "highest_NQR_line_MHz": 4.98}, "Ni2": {"Vzz_1e21_V_per_m2": 1.28, "asymmetry": 0.66, "isotope": "61Ni", "quadrupole_coupling_size_MHz": 5.01, "highest_NQR_line_MHz": 2.68}, "Ni3": {"Vzz_1e21_V_per_m2": 2.06, "asymmetry": 0.0, "isotope": "61Ni", "quadrupole_coupling_size_MHz": 8.08, "highest_NQR_line_MHz": 4.04}, "Ni4": {"Vzz_1e21_V_per_m2": 1.27, "asymmetry": 0.39, "isotope": "61Ni", "quadrupole_coupling_size_MHz": 4.99, "highest_NQR_line_MHz": 2.55}, "P1": {"Vzz_1e21_V_per_m2": 3.69, "asymmetry": 0.0}, "P2": {"Vzz_1e21_V_per_m2": -2.75, "asymmetry": 0.72}, "P3": {"Vzz_1e21_V_per_m2": 2.08, "asymmetry": 0.31}}}, "structure": {"cell": {"a": 9.049, "c": 3.69}, "sites": [["Eu", "1a", 0, 0, 0], ["Eu", "1d", "1/3", "2/3", 0.5], ["Ni", "3j", 0.0965, 0.391, 0], ["Ni", "3j", 0.3948, 0.2128, 0], ["Ni", "3k", 0.0457, 0.7599, 0.5], ["Ni", "3k", 0.5482, 0.1242, 0.5], ["P", "1e", "2/3", "1/3", 0], ["P", "3j", 0.073, 0.6307, 0], ["P", "3k", 0.2664, 0.0381, 0.5]], "relaxed_in": "r²SCAN", "starting_structure": "a calculated one from the Materials Project"}, "ground_state": {"method": "r²SCAN", "program": "our DFT code", "energy_above_hull_meV_per_atom": 47, "magnetic_order": "ferrimagnetic", "kind_of_order_is_decided_in_this_method": false}, "notes_on_the_results": {"notes": ["At Eu1, a coarser mesh of k-points changes the gradient by 7%.", "At Ni1, Ni2, Ni3, Ni4, P1, P2 and P3, a coarser mesh of k-points may change the gradient by up to a quarter, or by 0.04 × 10²¹ V/m² where it is small.", "The remaining notes are on the crystal's structure and ground state.", "Its opposed Eu moments are equal, as in an antiferromagnet, and it counts as ferrimagnetic only because no symmetry relates their sites."]}, "run_times": {"this_property": ["Our DFT code, r²SCAN single point with electric field gradients, 2 runs (21 atoms, spin-polarised): 1.9 min (504 k-points) and 2.6 min (833 k-points) on 16 vCPUs (AMD EPYC)."]}}